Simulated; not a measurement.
{"formula": "CsH2PO4", "space_group": "P2_1/m", "property": "relaxed structure and ground state", "method": {"name": "LAK", "program": "VASP 6.6.1", "in_general": "The crystal is relaxed with density functional theory in VASP, a plane-wave PAW code, using LAK, a meta-GGA functional, with spin. DFT starts from a learned potential's guess (PET-MAD or PET-OMat) where that lies near the starting structure, and from the starting structure too where the guess goes far. A few collinear magnetic orders are tried wherever a moment survives, and the relaxation keeps the starting symmetry unless such an order lowers it. All this is at 0 K, for perfectly ordered crystals, without zero-point energy, spin–orbit coupling, a Hubbard U or long-range dispersion forces. VASP gives the energies, forces and stresses, and our own optimiser moves the atoms and the cell, with the stress corrected for the finite cutoff.", "caveats": ["In the real crystal, the H of each of the shortest hydrogen bonds lies in one of two places at random. Here it lies midway between them."]}, "values": {"volume_Å3_per_atom": 14.3, "density_g_per_cm3": 3.34, "formation_energy_eV_per_atom": -1.97, "band_gap_eV": 5.77, "least_direct_gap_eV": 5.87, "magnetic_order": "none"}, "structure": {"cell": {"a": 4.945, "b": 6.239, "c": 7.807, "beta": 108.23}, "sites": [["Cs", "2e", 0.4755, 0.25, 0.7375], ["H", "2a", 0, 0, 0], ["H", "2e", 0.6887, 0.25, 0.3576], ["P", "2e", 0.0323, 0.25, 0.2361], ["O", "2e", 0.3494, 0.25, 0.3206], ["O", "2e", 0.8998, 0.25, 0.3965], ["O", "4f", 0.0829, 0.547, 0.8762]], "relaxed_in": "LAK", "starting_structure": "a calculated one from the Materials Project", "before_relaxation": {"space_group": "P2_1/m", "cell": {"a": 4.949, "b": 6.589, "c": 8.039, "beta": 107.82}, "sites": [["Cs", "2e", 0.4494, 0.25, 0.7318], ["H", "2a", 0, 0, 0], ["H", "2e", 0.6723, 0.25, 0.345], ["P", "2e", 0.0316, 0.25, 0.2298], ["O", "2e", 0.3501, 0.25, 0.318], ["O", "2e", 0.8885, 0.25, 0.3828], ["O", "4f", 0.0796, 0.5555, 0.8802]]}}, "measured": ["Measured at an unlisted temperature, in space group P2_1: a = 4.883 Å, b = 6.372 Å, c = 7.906 Å and β = 107.73° (Itoh et al., Journal of the Physical Society of Japan 52, 2626, 1983; COD 1535907). That crystal had deuterium in place of hydrogen. The relaxed volume is 2.4% smaller. The relaxed crystal is more symmetric than the measured one: its cell's shape differs by strains of up to 2.1%, and its atoms are displaced by up to 0.15 Å."], "notes_on_the_results": {"notes": ["Relaxed CsH₂PO₄: space group P2_1/m, 16 atoms in the primitive cell, 14.30 Å³ per atom, 3.34 g/cm³", "Neighbours: Cs has 13 O at 3.11 to 3.87 Å. H1 has 2 O at 1.20 Å (180° apart). H2 has 1 O at 0.99 Å, and faces 1 O at 1.61 Å (O–H···O 173°). P has 4 O (1 at 1.50, 2 at 1.54 and 1 at 1.58 Å). O1 has 1 P at 1.50 Å and 3 Cs (1 at 3.12 and 2 at 3.31 Å). O2 has 1 H at 0.99 Å, 1 P at 1.58 Å and 4 Cs (1 at 3.23, 2 at 3.61 and 1 at 3.87 Å). O3 has 1 H at 1.20 Å, 1 P at 1.54 Å and 3 Cs (1 at 3.11, 1 at 3.37 and 1 at 3.40 Å). The shortest Cs–P distance is 3.84 Å.", "Formation energy: −1.970 eV per atom, from bcc Cs (space group Im-3m), H₂ molecules, black P (space group Cmce; measured enthalpies start from red P or else from white P, which lies higher) and O₂ molecules.", "Magnetism: no moments survive from a start with parallel spins.", "Band gap (LAK): 5.77 eV, indirect, from the zone-boundary point k = (0.5, 0, 0) to Γ. The least direct gap is 5.87 eV, at Γ. Here k is in the reciprocal axes of the conventional cell."]}, "run_times": {"this_calculation": ["The learned potential PET-MAD, first guess at the structure, which DFT may not use (16 atoms): 13 s on 4 vCPUs (Intel Xeon).", "VASP, LAK single point, 2 runs (16 atoms): 3.3 min (90 k-points) and 4.3 min (24 k-points, spin-polarised, light settings) on 4 vCPUs.", "The learned potential PET-OMat, finite-difference Hessian to precondition DFT's relaxation (16 atoms): 10 s on 4 vCPUs (Intel Xeon).", "VASP, LAK relaxation (16 atoms, 24 k-points, 5 steps): 3.5 min on 16 vCPUs (AMD EPYC).", "VASP, LAK single point with band energies (16 atoms, 54 k-points, bands at 130 k-points): 5.8 min on 16 vCPUs (Intel Xeon).", "Together these used 3.0 vCPU-hours."]}}